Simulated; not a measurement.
{"formula": "NdTm3S6", "space_group": "P2_1/m", "property": "effective masses", "method": {"name": "r²SCAN without spin–orbit coupling or phonons, as the bare bands' conductivity masses, averaged over each edge's carriers at 300 K", "program": "Our DFT code and BoltzTraP2 26.3.1", "known_error": "We have no test with 4f electrons in the core, and in our tests against HSE06 with spin–orbit coupling, r²SCAN's mean masses were 8% off for the electrons of 12 semiconductors and 13% off for the holes of nine, which were mostly too light."}, "notes": ["A carrier's mass is the harmonic mean over directions.", "The distance to the next band is the least at one k-point, among the states within 0.1 eV of the edge.", "Real 4f levels, which are left out, can lie within the gap, and then take the place of a band edge.", "The remaining notes are on the crystal's structure and ground state.", "Nd and Tm are calculated as trivalent, with their 4f electrons held in the core, so those moments and levels are left out. Their PAW files are pslibrary's, regenerated with an added f projector that was set by agreement with VASP.", "Tm's empty 4f level may really lie below the conduction band, and narrow the gap.", "The gap in r²SCAN is typically 20 to 30% too narrow, by our tests."], "values": {"electron_mass_mₑ": 0.69, "electron_masses_by_direction_mₑ": {"along b": 0.4, "at 17° from the normal to the ab plane": 0.89, "at 17° from a": 1.4}, "electron_density_of_states_mass_mₑ": 0.78, "effective_density_of_conduction_states_at_300_K_per_cm3": 1.7e+19, "conduction_bottom_at": "Γ", "distance_to_the_next_conduction_band_eV": 0.63, "hole_mass_mₑ": 0.73, "hole_masses_by_direction_mₑ": {"at 3° from [10−1]": 0.34, "along b": 1.4, "at 5° from [101]": 2.0}, "hole_density_of_states_mass_mₑ": 0.98, "effective_density_of_valence_states_at_300_K_per_cm3": 2.4e+19, "valence_top_at": "Γ", "distance_to_the_next_valence_band_eV": 0.33}, "structure": {"cell": {"a": 10.956, "b": 3.937, "c": 11.219, "beta": 108.9}, "sites": [["Nd", "2e", 0.0495, 0.25, 0.1957], ["Tm", "2e", 0.1614, 0.25, 0.5871], ["Tm", "2e", 0.4419, 0.25, 0.333], ["Tm", "2e", 0.6798, 0.25, 0.0017], ["S", "2e", 0.1193, 0.25, 0.9637], ["S", "2e", 0.394, 0.25, 0.558], ["S", "2e", 0.4775, 0.25, 0.1118], ["S", "2e", 0.7332, 0.25, 0.7714], ["S", "2e", 0.8019, 0.25, 0.2513], ["S", "2e", 0.9183, 0.25, 0.5925]], "relaxed_in": "r²SCAN", "starting_structure": "a calculated one from the Materials Project"}, "ground_state": {"method": "r²SCAN", "program": "our DFT code", "energy_above_hull_meV_per_atom": 0, "magnetic_order_without_4f_moments": "none"}, "run_times": {"this_property": ["Our DFT code, r²SCAN single point with band energies, 6 runs (20 atoms, 24 k-points): from 9 s (bands at 39 k-points) to 34 s (bands at 320 k-points) on 16 vCPUs (AMD EPYC), summing to 2.2 min.", "BoltzTraP2, band interpolation and Boltzmann transport (20 atoms, 4 bands, 575 irreducible k-points): 13 s on 4 vCPUs (AMD EPYC).", "Together these used 36 vCPU-minutes."]}}